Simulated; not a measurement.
{"formula": "Rb2NiF4", "space_group": "I4/mmm", "property": "magnetic ordering temperature, exchange couplings and magnons", "method": {"name": "r²SCAN+U (U = 2.4 eV on Ni) fit to collinear orders' energies, with a classical Monte Carlo", "program": "The DFT code and UppASD 6.0.2", "known_error": "On oxides and fluorides with a U it was mostly too low, and came within a quarter of the measured ordering temperature for 7 of 9 in our first test but only 1 of 11 in a second, where it gave 0.1 to 2 times the measured one, and it was far too high for a ferromagnetic iodide."}, "notes": ["The couplings are from the energies of collinear orders, with the relaxed crystal held. 14 runs were made, in cells of up to 28 atoms. The k-meshes have 24 to 36 points.", "The Curie–Weiss temperature is much rougher than an ordering temperature, and can have the wrong sign where couplings compete.", "A coupling's neighbours are the number of such pairs that an atom of its first site has, on average.", "With the same couplings, quantum spins S would have mean-field and Curie–Weiss temperatures (S + 1)/S times as large as these classical ones.", "With a U the couplings and magnons may still be too strong. Classical spins order too low, which can hide that in the temperature.", "The remaining notes are on the crystal's structure and ground state.", "In our tests on five chlorides and bromides, the gap in r²SCAN with a U was up to 1.5 eV too narrow. We have tested no fluoride, whose gap may be several eV too narrow.", "r²SCAN+U can choose the wrong magnetic order, or give one to a crystal that really has none."], "caution": "Some of these results are doubtful; see the notes after them.", "values": {"neel_temperature_K": 69, "mean_field_temperature_K": 169, "curie_weiss_temperature_K": -174, "model_keeps_the_order": true, "magnon_bandwidth_meV": 43, "fastest_magnon_speed_km_per_s": 19, "mean_spins_with_what_they_induce_μB": {"Ni": 2.0}, "chief_couplings": [{"pair": "Ni–Ni", "distance_Å": 4.09, "neighbours": 4, "spins": "opposed", "J_meV": -11.1}, {"pair": "Ni–Ni", "distance_Å": 5.78, "neighbours": 4, "spins": "parallel", "J_meV": -0.12}, {"pair": "Ni–Ni", "distance_Å": 8.18, "neighbours": 4, "spins": "parallel", "J_meV": -0.05}]}, "measured": ["Measured: Néel temperature 90 K.", "Measured: Néel temperature 94.5 K (birefringence).", "Measured: Néel temperature 91 K."], "structure": {"cell": {"a": 4.09, "c": 13.699}, "sites": [["Rb", "4e", 0, 0, 0.3535], ["Ni", "2a", 0, 0, 0], ["F", "4c", 0, 0.5, 0], ["F", "4e", 0, 0, 0.1462]], "relaxed_in": "r²SCAN+U (U = 2.4 eV on Ni)", "starting_structure": "a calculated one from the Materials Project"}, "ground_state": {"method": "r²SCAN+U", "program": "dft", "energy_above_hull_meV_per_atom": 0, "magnetic_order": "antiferromagnetic"}, "notes_on_the_results": {"notes": ["They are fitted to E = −Σ J e·e over pairs of unit vectors, so a positive J favours parallel spins. There are 4 couplings, out to 8.2 Å, which take in those of longer bonds. Of the couplings, 1 is too small to tell from none, and taken as none. The fit misses the energies by 0.00 meV per spin, where those energies span 44 meV per spin.", "All of one atom's couplings add up to: Ni +43.6 meV. In such a sum each counts as positive where it favours this order. In the model, parallel spins lie 44 meV per spin above this order, with the structure held.", "In the model this order is stable against every small turn, so no spiral, canting or other order lies lower.", "In one direction its order has next to no stiffness, since its layers or chains are hardly coupled or since couplings cancel, and a lone layer or chain of such spins never quite orders. So the Monte Carlo's figure is only an estimate: the temperature at which the order spreads across the finite sample that was simulated, or across one of its layers. Whether and where the real crystal orders would depend on its anisotropy and on quantum fluctuations, which are left out.", "The magnons are from linear spin-wave theory without anisotropy. The long waves' speed in the slowest direction couldn't be settled."]}, "run_times": {"this_property": ["r²SCAN+U single point, 10 runs (spin-polarised): from 10 s (14 atoms, 36 k-points) to 30 s (28 atoms, 24 k-points) on 4 vCPUs (AMD EPYC), summing to 2.9 min.", "r²SCAN+U single point, 4 runs (28 atoms, 24 k-points, spin-polarised): 10 to 15 s each on 16 vCPUs (AMD EPYC), summing to 48 s.", "UppASD, classical Heisenberg Monte Carlo temperature scan with the model's ground state and spin waves (2 spins and 12 couplings per cell, supercells of some thousands of spins): 55 s on 16 vCPUs (AMD EPYC).", "Together these used 39 vCPU-minutes."]}}